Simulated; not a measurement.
{"formula": "MnTe", "space_group": "P6_3/mmc", "property": "orbital make-up of the electronic states", "method": {"name": "r²SCAN+rVV10, with Löwdin's projections of the states", "program": "our DFT code", "known_error": "In our tests on 61 crystals, our DFT code and VASP agreed within 0.05 eV on a centre and 1 point on a share nine times in ten, but another choice of orbitals often changes a share by 10 to 60% of itself, and typically moves a centre by 0.1 eV, or by 0.3 for an early metal's d and 0.7 for a metal's p."}, "notes": ["Our DFT code projects the states on free atoms' orbitals, made orthogonal by Löwdin's method, and our own script averages over energy, so counts and shares are approximate.", "A shell's centre is the mean energy of the middle 80% of its filled states, over all its element's atoms, and its marks are the means around their 10% and 90% points. Its count includes its share of the bonds, so a formally empty shell has one too.", "Energies are from the valence-band top, and states are counted down to −12 eV, or −17 for Te 5s and Te 5p. A shell may have gaps between its marks, so its centre is a mean and needn't be a level. Weight in a distant band can pull a mark far out, and the centre too.", "The shares of the highest filled and the lowest empty state are means over any states that are degenerate with them. Those within 0.3 eV can differ, since a flatter band nearby can outweigh that state.", "The rest of the states lies in shells that aren't named, such as most elements' outer s, or in no orbital, as between the atoms. Most metals' empty p shells aren't projected on, so their neighbours' counts and shares take in part of that weight.", "These states are calculated without spin–orbit coupling, which would split Te 5p.", "The remaining notes are on the crystal's structure and ground state.", "A real form can lie above another if it is made at high pressure or temperature. DFT can also misrank two forms, as r²SCAN puts rutile above anatase, and hcp Co above bcc.", "Without a U, the gap in r²SCAN+rVV10 of a compound with moments on an open d shell can be several times too narrow.", "With spin–orbit coupling a gap in r²SCAN+rVV10 is usually too narrow, so it needn't be nearer the real one than the gap without.", "r²SCAN+rVV10 can choose the wrong magnetic order, or give one to a crystal that really has none."], "values": {"filled_shells": {"Mn 3d": {"electrons_per_atom": 5.4, "centre_eV": -3.61, "lower_mark_eV": -4.6, "upper_mark_eV": -1.7}, "Te 5s": {"electrons_per_atom": 1.9, "centre_eV": -11.67, "lower_mark_eV": -12.3, "upper_mark_eV": -9.1}, "Te 5p": {"electrons_per_atom": 4.9, "centre_eV": -3.28, "lower_mark_eV": -5.5, "upper_mark_eV": -1.0}}, "shares_within_0.3_eV_of_the_valence_band_top_percent": {"Te 5p": 79, "Mn 3d": 18, "the rest": 3}, "shares_within_0.3_eV_of_the_conduction_band_bottom_percent": {"Mn 3d": 67, "Te 5p": 7, "Te 5s": 2, "the rest": 25}, "shares_of_the_highest_filled_state_percent": {"Te 5p": 82, "Mn 3d": 16, "the rest": 2}, "shares_of_the_lowest_empty_state_percent": {"Mn 3d": 73, "Te 5p": 4, "Te 5s": 1, "the rest": 23}}, "structure": {"cell": {"a": 4.109, "c": 6.577}, "sites": [["Mn", "2a", 0, 0, 0], ["Te", "2c", "1/3", "2/3", 0.25]], "relaxed_in": "r²SCAN+rVV10", "starting_structure": "a measured one from the Crystallography Open Database"}, "ground_state": {"method": "r²SCAN+rVV10", "program": "our DFT code", "energy_above_hull_meV_per_atom": 12, "magnetic_order": "antiferromagnetic"}, "notes_on_the_results": {"notes": ["The remaining notes are on the crystal's structure and ground state.", "The crystal lies 12 meV per atom above another structure of this formula, one from our own calculations in space group P4/nmm."]}, "run_times": {"this_property": ["Our DFT code, r²SCAN+rVV10 single point with density of states (4 atoms, 320 k-points, 2,304-point k-mesh for the density of states, spin-polarised): 15 s on 16 vCPUs (AMD EPYC)."]}}